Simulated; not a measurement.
{"formula": "La2Cu4GaGe3", "space_group": "P-4m2", "property": "orbital make-up of the electronic states", "method": {"name": "r²SCAN, with Löwdin's projections of the states", "program": "our DFT code", "known_error": "In our tests on 61 crystals, our DFT code and VASP agreed within 0.05 eV on a centre and 1 point on a share nine times in ten, but another choice of orbitals often changes a share by 10 to 60% of itself, and typically moves a centre by 0.1 eV, or by 0.3 for an early metal's d and 0.7 for a metal's p."}, "notes": ["Our DFT code projects the states on free atoms' orbitals, made orthogonal by Löwdin's method, and our own script averages over energy, so counts and shares are approximate.", "A shell's centre is the mean energy of the middle 80% of its filled states, over all its element's atoms, and its marks are the means around their 10% and 90% points. Its count includes its share of the bonds, so a formally empty shell has one too.", "Energies are from the Fermi level, and states are counted down to −12 eV, or −17 for La 5d, Ga 4s, Ga 4p, Ge 4s and Ge 4p. A shell may have gaps between its marks, so its centre is a mean and needn't be a level. Weight in a distant band can pull a mark far out, and the centre too.", "Densities of states are of both spins, and are converged to about 5%, except beside narrow peaks and in dips. Those at the Fermi level are averaged over about 0.1 eV, so beside a steep edge they take in its tail.", "The rest of the states lies in shells that aren't named, such as most elements' outer s, or in no orbital, as between the atoms. Most metals' empty p shells aren't projected on, so their neighbours' counts and shares take in part of that weight.", "The d shell of La is wide enough to take in part of the neighbours' states, so its weight in the filled states and at the Fermi level can be too high.", "The f shell of La is empty in the free atom, so its count is mixed in from other states, and its weight in the filled states and at the Fermi level depends much on the projection."], "values": {"filled_shells": {"La 5d": {"electrons_per_atom": 2.3, "centre_eV": -2.57, "lower_mark_eV": -7.8, "upper_mark_eV": -0.4}, "La 4f": {"electrons_per_atom": 0.2, "centre_eV": -1.86, "lower_mark_eV": -5.1, "upper_mark_eV": -0.2}, "Cu 3d": {"electrons_per_atom": 9.7, "centre_eV": -3.39, "lower_mark_eV": -4.2, "upper_mark_eV": -2.4}, "Ga 4s": {"electrons_per_atom": 1.3, "centre_eV": -6.29, "lower_mark_eV": -9.4, "upper_mark_eV": -1.8}, "Ga 4p": {"electrons_per_atom": 2.3, "centre_eV": -3.13, "lower_mark_eV": -8.7, "upper_mark_eV": -0.6}, "Ge 4s": {"electrons_per_atom": 1.4, "centre_eV": -8.71, "lower_mark_eV": -10.1, "upper_mark_eV": -3.4}, "Ge 4p": {"electrons_per_atom": 3.2, "centre_eV": -2.9, "lower_mark_eV": -5.7, "upper_mark_eV": -0.7}}, "states_at_the_fermi_level_per_eV_per_atom": 0.37, "mean_states_per_eV_per_atom_in_ranges_from_the_fermi_level": {"−1.5 to 0 eV": 0.53, "−0.3 to 0 eV": 0.39, "0 to 0.3 eV": 0.36, "0 to 1.5 eV": 0.27}, "shares_at_the_fermi_level_percent": {"Ge 4p": 31, "La 5d": 29, "Cu 3d": 15, "Ga 4p": 9, "La 4f": 5, "Ge 4s": 2, "Ga 4s": 2, "the rest": 7}, "states_at_the_fermi_level_per_eV_per_atom_of_its_element": {"La 5d": 0.54, "La 4f": 0.09, "Cu 3d": 0.14, "Ga 4s": 0.073, "Ga 4p": 0.34, "Ge 4s": 0.03, "Ge 4p": 0.38}}, "structure": {"cell": {"a": 4.223, "c": 10.114}, "sites": [["La", "2g", 0, 0.5, 0.245], ["Cu", "1a", 0, 0, 0], ["Cu", "1b", 0.5, 0.5, 0], ["Cu", "2g", 0, 0.5, 0.6297], ["Ga", "1c", 0.5, 0.5, 0.5], ["Ge", "1d", 0, 0, 0.5], ["Ge", "2g", 0, 0.5, 0.8714]], "relaxed_in": "r²SCAN", "starting_structure": "a calculated one from the Alexandria database"}, "ground_state": {"method": "r²SCAN", "program": "our DFT code", "energy_above_hull_meV_per_atom": 13, "magnetic_order": "none"}, "notes_on_the_results": {"notes": ["Within 1.5 eV of the Fermi level the density of states, per eV and atom and averaged over about 0.1 eV, is highest (0.66) at −1.15 eV. Within 1.5 eV of the Fermi level it is lowest (0.087) at +1.05 eV."]}, "run_times": {"this_property": ["Our DFT code, r²SCAN single point with density of states (10 atoms, 324 k-points, 1,792-point k-mesh for the density of states): 38 s on 16 vCPUs (AMD EPYC)."]}}